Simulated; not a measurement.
{"material": "amorphous SiO₂/largely crystalline HfO₂ with an oxide layer of 50% Dy and 50% Ga", "family": "dipole layers between amorphous silica and largely crystalline hafnia", "design": {"dopant": "Ga", "codopant": "Dy", "share": 50}, "added_cations_1e14_per_cm2": {"Dy": 3.63, "Ga": 3.63}, "method": "Learned potentials made this structure. NEP89 quenched the two films, and PET-MAD relaxed them, and then, with every mass set to 25 u, melted the middle of the stack at 5000 K, held it at 3200 K for 4.5 ps, cooled it to 1400 K in 9 ps and then to 100 K, and relaxed it. r²SCAN in our DFT code at 500 eV (PAW, Γ point, dipole correction) then relaxed it for up to 12 steps, towards 0.12 eV/Å. Atoms tagged 0 stayed where the potentials put them, and those tagged 2 moved as one body. The undoped stacks' and crystalline oxides' values were calculated beforehand in our DFT code, with the same PAW files. A threshold shift is the vacuum step of a blank, which is the same stack with a layer of HfO₂, less this stack's. The learned potential is poor for open 4f shells, so it melted Y in place of Dy, and only the DFT relaxation tells the two apart. There Dy is trivalent, with its 4f electrons held in the core, so their levels are left out of the gap.", "check_against_measurements": "This method missed its check: for six elements, differences between mean shifts were 0.32 V off, where 0.25 was allowed and predicting no change gives 0.44. That supports a large change's direction, and not its size. The other quantities are unchecked. Measured with Dy alone, in other stacks: about −0.25 V from a 1 nm cap, of which an unknown share reached the interface (Van Elshocht et al., Journal of Vacuum Science and Technology B 27, 209, 2009). No measured shift was compared for Ga.", "limits": "There is no silicon channel, gate metal or fixed charge, and the layer was put at the interface by hand. The potentials have no explicit long-range electrostatics. PET-MAD's energies favour large dipoles more than r²SCAN's do, so it probably exaggerates differences between layers. The slab's free faces can set its gap. The melt's height is fixed by an assumed volume for each oxide, which the added thickness mostly repeats.", "note": "This is one small glass. Its step scatters from glass to glass by 0.6 to 1.2 V, depending on the layer, so only the mean of many is a prediction. A state's shares are as our DFT code divides it among the atoms, and another division would give other shares.", "caution": "Some of these results are doubtful; see the notes after them.", "zero_of_the_shifts": "The blank only adds HfO₂ to HfO₂, which should shift nothing, yet its vacuum step lies 0.26 ± 0.05 V from that of the stack with no layer, for an unknown cause. So the zero of these shifts is unsure by about that much, and those from the blank were mostly more negative than the measured ones. This layer's mean shift is negative from the blank and positive from the stack with no layer, so the calculation doesn't show which way it moves a threshold.", "threshold_shift_of_all_cells_V": {"mean": -0.204, "standard_error": 0.069, "cells": 127, "mean_from_the_stack_with_no_layer": 0.061}, "r2SCAN": {"vacuum_step_hafnia_less_silica_eV": -0.583, "slab_gap_eV": 4.065, "highest_filled_state_shares": {"Si": 0.0, "O": 0.96, "Hf": 0.04, "Dy": 0.0, "Ga": 0.0}, "lowest_empty_state_shares": {"Si": 0.07, "O": 0.61, "Hf": 0.03, "Dy": 0.07, "Ga": 0.22}, "threshold_shift_V": -0.89, "largest_force_left_eV_per_angstrom": 0.299, "dopants": {"Dy": {"effective_coordination_number": 4.76, "oxygen_bond_angstrom": 2.232, "share_of_its_oxygens_on_Si": 0.27, "share_of_its_oxygens_on_Hf": 0.53}, "Ga": {"effective_coordination_number": 4.13, "oxygen_bond_angstrom": 1.873, "share_of_its_oxygens_on_Si": 0.53, "share_of_its_oxygens_on_Hf": 0.33}}, "Si_O_Si_bridges": 41, "oxygens_on_one_Si": 13, "O_O_bonds": 0}, "structure_from_the_learned_potentials": {"cell_angstrom": [10.5, 10.5, 29.0], "elements": "Si Si O O O O O Si O O Si O O O Si O O O Si O O Si Si O O O O Si O O O O Si O Si O Si O Si O O O O O Si O Si Si Si O O Si Si O O O O O O Si O O O O O Si O Si Si O Si O O O O Hf O Hf Hf Hf O O O O O O Hf Hf Hf O O O Hf Hf Hf O O O O O Hf O O O O Hf Hf O O Hf O Hf O O O Hf Hf O O O Hf Hf O O Hf O Hf Hf O Hf O Hf O O O O O O O O O O O O Dy Dy Dy O O O O O Ga Ga O O Ga Dy O O O O O Ga", "tags": "00011101010000001100100100011011000111101101111110000000010110110001011022212212211211211212211211212222111122221212121212111122212211111111222211111111111111111111", "positions_angstrom": [[7.484, 8.54, 6.29], [7.099, 0.85, 6.279], [1.597, 6.34, 5.948], [6.615, 0.506, 13.973], [4.836, 5.307, 11.985], [8.8, 10.013, 11.616], [4.735, 9.194, 8.957], [1.827, 8.298, 11.554], [6.748, 2.186, 5.412], [0.648, 0.723, 10.871], [2.865, 2.581, 6.415], [6.34, 3.605, 7.523], [8.898, 7.745, 6.337], [1.711, 3.65, 5.978], [1.023, 4.974, 6.589], [5.766, 0.5, 7.178], [9.026, 7.624, 17.863], [2.122, 2.357, 16.293], [5.43, 6.338, 6.054], [4.28, 2.982, 5.775], [4.929, 6.781, 14.678], [6.027, 9.98, 8.429], [9.657, 0.68, 8.109], [9.959, 2.848, 11.703], [5.428, 6.012, 7.669], [2.886, 7.628, 7.905], [1.308, 4.886, 8.191], [3.317, 6.362, 15.162], [9.891, 6.126, 10.988], [9.919, 5.189, 6.398], [6.774, 10.322, 9.871], [10.084, 7.542, 13.339], [6.574, 5.019, 8.306], [10.076, 2.051, 8.903], [5.82, 3.424, 5.982], [1.579, 3.147, 10.167], [7.72, 3.79, 15.206], [1.69, 9.634, 15.864], [0.182, 6.328, 12.455], [6.456, 7.503, 5.624], [5.102, 2.77, 11.216], [8.274, 7.958, 10.087], [7.07, 8.876, 7.838], [2.053, 7.125, 14.61], [4.971, 4.302, 10.729], [6.311, 4.781, 9.865], [10.302, 3.358, 13.263], [7.492, 9.201, 10.864], [10.106, 10.044, 10.677], [3.097, 2.569, 8.015], [2.08, 8.963, 5.819], [1.762, 10.338, 6.649], [2.645, 7.499, 6.3], [8.332, 1.097, 7.299], [2.472, 10.2, 8.093], [7.482, 9.965, 5.478], [10.321, 6.966, 8.348], [2.805, 8.706, 10.371], [4.007, 6.961, 5.611], [9.744, 7.285, 9.892], [6.628, 8.852, 12.13], [2.395, 1.121, 5.894], [9.503, 10.019, 9.179], [3.689, 4.539, 9.688], [0.201, 0.15, 6.978], [9.241, 6.435, 7.227], [7.943, 5.784, 7.918], [0.267, 2.272, 10.411], [3.154, 8.936, 8.827], [0.301, 8.522, 10.619], [2.433, 3.83, 8.966], [5.884, 4.93, 5.326], [5.567, 4.109, 21.657], [5.57, 7.609, 21.651], [8.095, 0.615, 21.852], [0.118, 7.656, 19.491], [8.092, 7.614, 21.849], [4.311, 0.609, 23.235], [5.237, 0.564, 19.472], [9.56, 4.111, 23.247], [2.841, 7.606, 21.842], [9.998, 9.959, 14.554], [3.875, 4.065, 18.049], [0.32, 0.622, 21.653], [1.426, 0.57, 18.014], [1.428, 5.892, 20.052], [4.312, 4.107, 23.24], [7.913, 2.377, 18.264], [2.765, 9.453, 17.576], [5.601, 2.361, 23.615], [9.035, 3.265, 14.277], [0.316, 4.109, 21.664], [9.561, 7.612, 23.236], [8.012, 5.72, 18.041], [10.485, 4.078, 19.545], [3.161, 2.355, 23.669], [1.65, 7.678, 18.118], [9.227, 0.555, 17.647], [0.352, 9.364, 23.598], [7.136, 9.074, 15.965], [1.729, 9.36, 22.13], [0.318, 7.608, 21.653], [2.845, 0.612, 21.844], [3.162, 9.357, 23.656], [9.166, 3.976, 17.956], [0.112, 0.539, 19.564], [5.282, 4.079, 19.55], [6.662, 4.079, 18.165], [8.411, 5.867, 23.668], [9.564, 0.613, 23.238], [5.571, 0.619, 21.656], [1.725, 2.359, 22.143], [1.048, 2.519, 13.895], [5.6, 9.36, 23.602], [6.696, 2.278, 19.969], [6.977, 5.862, 22.14], [2.686, 2.422, 18.286], [8.092, 4.112, 21.861], [3.445, 4.758, 14.596], [3.162, 5.862, 23.666], [5.449, 7.564, 19.586], [6.979, 9.364, 22.139], [9.419, 2.238, 19.709], [6.626, 0.586, 17.968], [8.033, 9.373, 18.098], [4.185, 2.291, 19.806], [4.309, 7.606, 23.23], [1.724, 5.856, 22.143], [8.413, 9.362, 23.667], [2.629, 5.752, 18.373], [0.351, 5.864, 23.614], [6.977, 2.363, 22.145], [4.215, 9.163, 19.186], [9.404, 9.386, 19.631], [6.749, 9.282, 19.855], [4.13, 1.826, 14.267], [6.767, 5.913, 19.972], [1.455, 2.35, 19.974], [9.469, 5.866, 19.575], [1.392, 9.39, 20.061], [8.413, 2.362, 23.674], [5.6, 5.86, 23.607], [0.353, 2.359, 23.617], [2.841, 4.108, 21.858], [0.389, 0.904, 15.962], [5.199, 1.15, 12.566], [5.614, 0.739, 15.927], [4.176, 5.986, 19.655], [3.989, 0.84, 17.756], [3.537, 6.531, 16.741], [7.922, 5.201, 15.996], [1.813, 9.302, 12.763], [5.202, 5.103, 13.723], [0.966, 8.688, 14.368], [1.683, 6.741, 11.873], [7.408, 2.473, 16.168], [2.728, 2.948, 14.703], [8.047, 9.335, 13.937], [0.251, 4.904, 13.157], [6.318, 7.256, 17.752], [4.403, 9.248, 16.292], [6.479, 3.941, 14.147], [1.366, 4.188, 18.101], [5.631, 7.904, 16.149]]}, "structure_after_r2SCAN": {"cell_angstrom": [10.5, 10.5, 29.0], "elements": "Si Si O O O O O Si O O Si O O O Si O O O Si O O Si Si O O O O Si O O O O Si O Si O Si O Si O O O O O Si O Si Si Si O O Si Si O O O O O O Si O O O O O Si O Si Si O Si O O O O Hf O Hf Hf Hf O O O O O O Hf Hf Hf O O O Hf Hf Hf O O O O O Hf O O O O Hf Hf O O Hf O Hf O O O Hf Hf O O O Hf Hf O O Hf O Hf Hf O Hf O Hf O O O O O O O O O O O O Dy Dy Dy O O O O O Ga Ga O O Ga Dy O O O O O Ga", "tags": "00011101010000001100100100011011000111101101111110000000010110110001011022212212211211211212211211212222111122221212121212111122212211111111222211111111111111111111", "positions_angstrom": [[7.484, 8.54, 6.29], [7.099, 0.85, 6.279], [1.597, 6.34, 5.948], [6.501, 0.169, 13.906], [4.753, 5.249, 11.897], [8.744, 9.897, 11.589], [4.735, 9.194, 8.957], [1.773, 8.176, 11.496], [6.748, 2.186, 5.412], [0.622, 0.654, 10.863], [2.865, 2.581, 6.415], [6.34, 3.605, 7.523], [8.898, 7.745, 6.337], [1.711, 3.65, 5.978], [1.023, 4.974, 6.589], [5.766, 0.5, 7.178], [8.715, 7.217, 17.638], [1.896, 1.942, 16.08], [5.43, 6.338, 6.054], [4.28, 2.982, 5.775], [4.686, 6.461, 14.514], [6.027, 9.98, 8.429], [9.657, 0.68, 8.109], [9.826, 2.761, 11.568], [5.428, 6.012, 7.669], [2.886, 7.628, 7.905], [1.308, 4.886, 8.191], [3.07, 6.007, 14.973], [9.841, 5.98, 10.878], [9.919, 5.189, 6.398], [6.784, 10.263, 9.874], [9.952, 7.294, 13.218], [6.574, 5.019, 8.306], [10.076, 2.051, 8.903], [5.82, 3.424, 5.982], [1.589, 3.096, 10.17], [7.523, 3.469, 15.003], [1.387, 9.273, 15.766], [0.141, 6.135, 12.337], [6.456, 7.503, 5.624], [5.043, 2.762, 10.989], [8.271, 7.888, 9.972], [7.07, 8.876, 7.838], [1.828, 6.796, 14.437], [4.919, 4.301, 10.605], [6.305, 4.81, 9.854], [10.176, 3.198, 13.126], [7.463, 9.066, 10.808], [10.063, 9.977, 10.674], [3.097, 2.569, 8.015], [2.08, 8.963, 5.819], [1.762, 10.338, 6.649], [2.645, 7.499, 6.3], [8.332, 1.097, 7.299], [2.472, 10.2, 8.093], [7.482, 9.965, 5.478], [10.321, 6.966, 8.348], [2.76, 8.661, 10.352], [4.007, 6.961, 5.611], [9.723, 7.213, 9.869], [6.654, 8.496, 12.008], [2.395, 1.121, 5.894], [9.496, 10.012, 9.163], [3.651, 4.606, 9.592], [0.201, 0.15, 6.978], [9.241, 6.435, 7.227], [7.943, 5.784, 7.918], [0.274, 2.204, 10.383], [3.154, 8.936, 8.827], [0.25, 8.444, 10.589], [2.409, 3.818, 8.958], [5.884, 4.93, 5.326], [5.237, 3.668, 21.394], [5.24, 7.169, 21.388], [7.765, 0.175, 21.589], [-0.225, 7.216, 19.228], [7.762, 7.173, 21.586], [3.981, 0.168, 22.972], [4.94, 0.167, 19.239], [9.23, 3.671, 22.984], [2.511, 7.165, 21.579], [9.769, 9.678, 14.393], [3.562, 3.643, 17.818], [-0.01, 0.181, 21.39], [1.091, 0.22, 17.807], [1.088, 5.443, 19.792], [3.982, 3.666, 22.977], [7.605, 1.972, 17.99], [2.373, 9.048, 17.516], [5.271, 1.92, 23.352], [8.848, 3.112, 14.053], [-0.014, 3.669, 21.401], [9.231, 7.172, 22.972], [7.68, 5.318, 17.845], [10.168, 3.661, 19.291], [2.831, 1.914, 23.406], [1.311, 7.203, 17.862], [8.918, 0.141, 17.434], [0.022, 8.923, 23.335], [6.8, 8.676, 15.811], [1.399, 8.919, 21.867], [-0.012, 7.167, 21.39], [2.515, 0.172, 21.581], [2.832, 8.916, 23.393], [8.849, 3.591, 17.694], [-0.242, 0.139, 19.324], [4.97, 3.666, 19.296], [6.337, 3.655, 17.891], [8.081, 5.426, 23.405], [9.234, 0.172, 22.975], [5.241, 0.179, 21.392], [1.395, 1.919, 21.88], [0.86, 2.277, 13.725], [5.27, 8.92, 23.339], [6.371, 1.847, 19.697], [6.647, 5.421, 21.877], [2.384, 2.001, 18.086], [7.762, 3.672, 21.598], [3.251, 4.423, 14.375], [2.832, 5.421, 23.403], [5.102, 7.138, 19.355], [6.649, 8.923, 21.876], [9.081, 1.839, 19.45], [6.306, 0.188, 17.694], [7.718, 8.966, 17.888], [3.866, 1.878, 19.587], [3.979, 7.166, 22.967], [1.394, 5.416, 21.88], [8.083, 8.922, 23.404], [2.3, 5.31, 18.136], [0.021, 5.423, 23.351], [6.647, 1.922, 21.882], [3.902, 8.736, 19.004], [9.092, 8.962, 19.413], [6.434, 8.862, 19.598], [4.031, 1.598, 14.192], [6.436, 5.46, 19.717], [1.117, 1.939, 19.742], [9.128, 5.445, 19.352], [1.117, 8.975, 19.721], [8.083, 1.921, 23.411], [5.27, 5.42, 23.344], [0.023, 1.918, 23.354], [2.511, 3.668, 21.594], [0.104, 0.575, 15.787], [5.57, 1.662, 12.748], [5.21, 0.147, 15.729], [3.844, 5.566, 19.413], [3.656, 0.392, 17.576], [3.303, 6.088, 16.548], [7.546, 4.899, 15.74], [1.672, 9.111, 12.747], [5.02, 4.856, 13.599], [0.748, 8.399, 14.242], [1.622, 6.6, 11.734], [7.26, 2.138, 15.896], [2.538, 2.609, 14.547], [7.834, 8.978, 13.836], [0.216, 4.713, 13.045], [6.026, 6.824, 17.558], [4.051, 8.782, 16.165], [6.27, 3.536, 13.849], [1.043, 3.751, 17.84], [5.323, 7.492, 15.998]]}, "notes_on_the_results": {"known_limit": "Where our DFT code holds a lanthanide's 4f shell in the core, it uses pslibrary's PAW files with an added f projector. That projector was set by agreement with VASP, so a repeat in VASP isn't wholly independent. "}, "run_times": ["melt and quench of 2 cells with the learned potential PET-MAD, 64 runs (164 atoms): 2,379 to 7,115 s each on 4 vCPUs (AMD EPYC, Intel Xeon).", "r²SCAN relaxation in our DFT code, 128 runs (164 atoms): 133 to 1,207 s each on 16 vCPUs (AMD EPYC, Intel Xeon).", "HSE06 single point in our DFT code, 4 runs (164 atoms): 446 to 975 s each on 16 vCPUs (AMD EPYC, Intel Xeon)."]}